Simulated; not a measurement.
{"formula": "KZnCrF6", "space_group": "P-31c", "property": "effective masses", "method": {"name": "r²SCAN+U without spin–orbit coupling or phonons, as the bare bands' conductivity masses, averaged over each edge's carriers at 300 K", "program": "The DFT code and BoltzTraP2 26.3.1"}, "notes": ["A carrier's mass is the harmonic mean over directions.", "The distance to the next band is the least at one k-point, among the states within 0.1 eV of the edge.", "A density-of-states mass is that of one band with both spins which would hold as many carriers.", "The moments are held in their order, which a real crystal may have lost at 300 K. Another order, even of nearly the same energy, can halve or double a heavy mass.", "Values are capped at 50 mₑ. A heavier mass is only rough, and the interpolation's noise can make it far too light.", "These masses can depend strongly on the U, and with the same U two codes differed by a quarter in one of our tests. Real carriers in such a crystal may hop as small polarons, which are left out.", "Coordinates of k are in the reciprocal axes of the conventional cell.", "The remaining notes are on the crystal's structure and ground state.", "In our tests on five chlorides and bromides, the gap in r²SCAN with a U was up to 1.5 eV too narrow. We have tested no fluoride, whose gap may be several eV too narrow.", "r²SCAN+U can choose the wrong magnetic order, or give one to a crystal that really has none."], "caution": "Some of these results are doubtful; see the notes after them.", "values": {"electron_mass_mₑ": 23, "electron_masses_by_direction_mₑ": {"in the ab plane": 16, "along c": "over 50"}, "electron_density_of_states_mass_mₑ": 19, "effective_density_of_conduction_states_at_300_K_per_cm3": 2e+21, "conduction_bottom_at": "near k = (0.67, −0.33, 0.17)", "distance_to_the_next_conduction_band_of_its_spin_eV": 0.0, "distance_to_the_conduction_bottom_of_the_other_spin_eV": 0.68, "hole_mass_mₑ": "over 50", "hole_masses_by_direction_mₑ": {"in the ab plane": 41, "along c": "over 50"}, "hole_density_of_states_mass_mₑ": 24, "effective_density_of_valence_states_at_300_K_per_cm3": 3e+21, "valence_top_at": "M", "distance_to_the_next_valence_band_of_its_spin_eV": 0.0, "distance_to_the_valence_top_of_the_other_spin_eV": 1.4}, "structure": {"cell": {"a": 5.266, "c": 11.407}, "sites": [["K", "2b", 0, 0, 0], ["Zn", "2c", "1/3", "2/3", 0.25], ["Cr", "2d", "2/3", "1/3", 0.25], ["F", "12i", 0.0168, 0.3802, 0.6563]], "relaxed_in": "r²SCAN+U (U = 1 eV on Cr)", "starting_structure": "a calculated one from the Alexandria database"}, "ground_state": {"method": "r²SCAN+U", "program": "dft", "energy_above_hull_meV_per_atom": 3, "magnetic_order": "ferromagnetic", "kind_of_order_is_decided_in_this_method": false}, "notes_on_the_results": {"notes": ["Electrons, whose edge lies at a point near k = (0.67, −0.33, 0.17): 15.8 mₑ in the ab plane and 150 along c, with a harmonic mean of 22.6. Their density-of-states mass, that of one band with both spins which would hold as many carriers as all their valleys do, is 18.8 mₑ. Two bands of one spin meet at the edge, to within 5 meV. The other spin's edge lies about 0.68 eV higher.", "Holes, whose edge lies at M: 41.2 mₑ in the ab plane and 150 along c, with a harmonic mean of 54. Their density-of-states mass, that of one band with both spins which would hold as many carriers as all their valleys do, is 24.2 mₑ. At the edge's own wavevector, the next band of its spin lies 0.03 eV lower. Among the states within 0.1 eV of the edge, that vertical distance falls to zero. The other spin's edge lies about 1.40 eV lower.", "The remaining notes are on the crystal's structure and ground state.", "The magnetic order is undecided, since the lowest states are too close to rank with confidence."], "on_the_method": {"known_error": "We have no test on magnets or on bands as narrow as its electrons' and holes', whose masses depend strongly on the functional and the U, and whose real carriers often hop as small polarons."}}, "run_times": {"this_property": ["r²SCAN+U single point with band energies, 5 runs (18 atoms, 196 k-points, spin-polarised): from 12 s (bands at 1 k-point) to 53 s (bands at 320 k-points) on 16 vCPUs (Intel Xeon), summing to 2.2 min.", "BoltzTraP2, band interpolation and Boltzmann transport (18 atoms, 10 bands, 35 irreducible k-points): 5 s on 4 vCPUs (Intel Xeon).", "Together these used 35 vCPU-minutes."]}}